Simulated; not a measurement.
{"material": "P2₁/m NbSe₃(10-1) on Fm-3m Al(100)", "family": "joints between two conductors", "design": {"substrate": "Al", "film": "NbSe3", "fit": 1}, "method": "One abrupt interface between two stoichiometric slabs in vacuum, at 0 K, with the film strained to the substrate. Indices are on the axes of each space group's standard setting. Each crystal was relaxed beforehand in r²SCAN+rVV10 in VASP. The learned potential PET-MAD ranked its faces and endings, and with D3 chose the arrangement, and but for magnetic metals and some other magnets set the film's thinning and inner displacements and each slab's far face, which DFT holds as they are. r²SCAN+rVV10 in our DFT code (PAW, 480 eV, dipole correction) relaxed up to 6 Å on each side of the interface, and the same atoms of each slab alone, for up to three pairs of endings. The values are those of the pair with the highest work of separation less the cost of its two cuts, which is the potential's less what the bare slabs gain in DFT.", "check_against_measurements": {"summary": "The works were compared with published values for 30 pairs. The 6 pairs of solid elements, whose values rest on estimated surface energies, were 0.27 J/m² off (root mean square), but the 24 of a metal on a carbide, nitride or boride, mostly measured as liquid drops and then raised by 28% (the median by which the solid metals' calculated surface energies exceed their liquids' measured surface tensions), were 1.3 J/m² too high on average, and their differences hardly beat predicting none (1.15 against 1.26 J/m²). The work functions of 41 faces, nearly all of elements, were 0.31 eV off, and 0.11 eV too low on average. Works between other compounds, and the distance, are unchecked. About a fifth of the library was added after this comparison: most of its magnets, ordered alloys and semimetals, every crystal of over 24 atoms, and those with Pr, Nd or a noble gas.", "properties": {"work of separation": {"bar": "missed, with an error in a change of 1.18 J/m², against a bar of 0.45 and 1.44 for predicting no change", "least_change_taken_as_resolved": "1.45 J/m²"}, "contact potential": {"bar": "missed, with an error in a change of 0.41 eV, against a bar of 0.30 and 0.82 for predicting no change", "least_change_taken_as_resolved": "0.45 eV"}}}, "warnings": ["Nothing tests how far the two crystals would react in time, or whether this interface could be grown. Other faces, endings or oxygen contents can give very different values."], "substrate": {"formula": "Al", "space_group": "Fm-3m", "lattice_lengths_A": [3.978, 3.978, 3.978], "face": "(100)", "cells_in_the_ending": 1, "outer_planes_before_relaxing": "Al, Al at 2.0 Å", "bare_work_function_eV": 4.32}, "film": {"formula": "NbSe3", "space_group": "P2_1/m", "lattice_lengths_A": [10.082, 3.496, 15.575], "face": "(10-1)", "cells_in_the_ending": 1, "outer_planes_before_relaxing": "Se, Se₄ at 0.9 Å, Se at 1.5 Å, Nb₂ at 2.1 Å", "on_the_relaxed_bare_face": "each element's outermost atom lies at a depth of 0.0 Å for Se and 2.0 Å for Nb", "note": "The lattice lengths are the unstrained crystal's, and the bare levels the strained film's.", "bare_work_function_eV": 4.76}, "fit": "3 cells of NbSe₃(10-1) on 20 of Al(100), with [010] along [051], in 158.2 Å² and 264 atoms; the film is strained by −0.5% and −3.5% in the plane and +1.8% along its normal", "values": {"work_of_separation_J_per_m2": 0.45, "shortest_distance_across_A": 2.52, "contact_potential_eV": 0.44}, "standard_errors": {}, "definitions": {"work_of_separation_J_per_m2": "The energy to part the interface into two relaxed slabs, with the film still strained.", "shortest_distance_across_A": "The shortest distance between an atom of the substrate and one of the film.", "contact_potential_eV": "The film's work function less the substrate's, on the bare faces that join."}, "search": ["the learned potential PET-MAD, with D3's dispersion, relaxed 32 placings, and has a work of separation of 0.63 J/m² for this one", "NbSe₃ ends, before relaxing and in one cell of its face, in Se, Se₄ at 0.9 Å, Se at 1.5 Å, Nb₂ at 2.1 Å"], "other_endings": [], "bonding": "shortest distance across 2.52 Å (Se–Al, the film's atom first); contacts within 1.17 times their covalent radii and 0.7 Å of both atoms' shortest: Se–Al 5.7 per nm² at 2.52–2.72 Å", "structure": {"cell_A": [[-8.438, 5.625, 0.0], [-11.251, -11.251, 0.0], [0.0, 0.0, 43.2]], "symbols": "Al Al Al Al Al Al Al Al Al Al Al Al Al Al Al Al Al Al Al Al Al Al Al Al Al Al Al Al Al Al Al Al Al Al Al Al Al Al Al Al Al Al Al Al Al Al Al Al Al Al Al Al Al Al Al Al Al Al Al Al Al Al Al Al Al Al Al Al Al Al Al Al Al Al Al Al Al Al Al Al Al Al Al Al Al Al Al Al Al Al Al Al Al Al Al Al Al Al Al Al Al Al Al Al Al Al Al Al Al Al Al Al Al Al Al Al Al Al Al Al Se Se Se Se Se Se Nb Nb Nb Se Se Se Se Se Se Nb Nb Nb Se Se Se Se Se Se Se Se Se Se Se Se Nb Nb Nb Se Se Se Se Se Se Nb Nb Nb Se Se Se Se Se Se Se Se Se Se Se Se Nb Nb Nb Se Se Se Se Se Se Nb Nb Nb Se Se Se Se Se Se Se Se Se Se Se Se Nb Nb Nb Se Se Se Se Se Se Nb Nb Nb Se Se Se Se Se Se Se Se Se Se Se Se Nb Nb Nb Se Se Se Se Se Se Nb Nb Nb Se Se Se Se Se Se Se Se Se Se Se Se Nb Nb Nb Se Se Se Se Se Se Nb Nb Nb Se Se Se Se Se Se", "substrate_atoms": 120, "positions_from_the_learned_potential_A": [[-15.47, -4.22, 6.78], [-16.88, -5.63, 8.81], [-15.47, -4.22, 10.83], [-16.86, -5.6, 12.84], [-15.45, -4.19, 14.9], [-16.9, -5.6, 16.8], [-12.66, -7.04, 6.78], [-14.07, -8.44, 8.81], [-12.66, -7.03, 10.83], [-14.05, -8.41, 12.82], [-12.63, -7.0, 14.85], [-14.04, -8.36, 16.83], [-12.66, -4.22, 6.78], [-14.07, -5.63, 8.81], [-12.66, -4.22, 10.83], [-14.06, -5.6, 12.84], [-12.68, -4.23, 14.87], [-14.07, -5.61, 17.0], [-12.66, -1.41, 6.78], [-14.07, -2.81, 8.81], [-12.66, -1.41, 10.83], [-14.05, -2.8, 12.85], [-12.65, -1.4, 14.88], [-14.06, -2.75, 16.9], [-9.85, -7.04, 6.78], [-11.25, -8.44, 8.81], [-9.84, -7.03, 10.83], [-11.23, -8.41, 12.83], [-9.83, -7.03, 14.91], [-11.29, -8.41, 16.91], [-9.85, -4.22, 6.78], [-11.25, -5.63, 8.81], [-9.84, -4.22, 10.83], [-11.23, -5.62, 12.87], [-9.82, -4.24, 14.87], [-11.25, -5.6, 16.92], [-9.85, -1.41, 6.78], [-11.25, -2.81, 8.81], [-9.84, -1.41, 10.83], [-11.26, -2.82, 12.86], [-9.84, -1.42, 14.88], [-11.24, -2.85, 16.74], [-9.85, 1.4, 6.78], [-11.25, -0.0, 8.81], [-9.84, 1.41, 10.83], [-11.27, -0.03, 12.84], [-9.92, 1.33, 14.8], [-11.22, -0.03, 17.03], [-15.47, -1.41, 6.78], [-8.44, -8.44, 8.81], [-7.03, -7.03, 10.83], [-16.86, -2.8, 12.87], [-15.48, -1.42, 14.88], [-16.89, -2.84, 17.04], [-7.03, -4.22, 6.78], [-8.44, -5.63, 8.81], [-7.03, -4.22, 10.83], [-8.43, -5.63, 12.86], [-7.03, -4.21, 14.9], [-8.4, -5.65, 16.84], [-7.03, -1.41, 6.78], [-8.44, -2.81, 8.81], [-7.03, -1.41, 10.83], [-8.46, -2.82, 12.86], [-7.08, -1.46, 14.84], [-8.42, -2.83, 16.98], [-7.03, 1.4, 6.78], [-8.44, -0.0, 8.81], [-7.03, 1.41, 10.83], [-8.45, -0.02, 12.83], [-7.03, 1.37, 14.81], [-8.44, -0.04, 16.89], [-7.03, 4.22, 6.78], [-8.44, 2.81, 8.81], [-7.03, 4.22, 10.83], [-8.45, 2.8, 12.84], [-7.05, 4.27, 14.82], [-8.49, 2.69, 16.61], [-12.66, 1.4, 6.78], [-5.63, -5.63, 8.81], [-4.22, -4.22, 10.83], [-5.64, -5.63, 12.87], [-12.67, 1.38, 14.9], [-5.62, -5.62, 16.87], [-4.22, -1.41, 6.78], [-5.63, -2.81, 8.81], [-4.22, -1.41, 10.83], [-5.63, -2.84, 12.85], [-4.24, -1.48, 14.84], [-5.58, -2.81, 16.97], [-4.22, 1.4, 6.78], [-5.63, -0.0, 8.81], [-4.22, 1.41, 10.83], [-5.64, -0.03, 12.83], [-4.25, 1.47, 14.74], [-5.69, -0.09, 16.72], [-15.47, -7.04, 6.78], [-5.63, 2.81, 8.81], [-15.47, -7.03, 10.83], [-5.64, 2.84, 12.83], [-15.41, -6.96, 14.81], [-5.59, 2.89, 16.66], [-9.85, 4.22, 6.78], [-2.82, -2.81, 8.81], [-1.41, -1.41, 10.83], [-11.26, 2.8, 12.83], [-1.41, -1.41, 14.8], [-11.24, 2.77, 16.9], [-12.66, -9.85, 6.78], [-2.82, -0.0, 8.81], [-12.66, -9.84, 10.83], [-2.82, 0.01, 12.85], [-12.6, -9.79, 14.82], [-2.87, 0.09, 16.53], [-18.28, -4.22, 6.78], [-0.0, -0.0, 8.81], [-9.84, -9.84, 10.83], [-11.24, -11.23, 12.83], [-9.81, -9.78, 14.84], [-11.22, -11.15, 16.86], [-7.93, -1.15, 36.42], [-14.72, -8.67, 35.62], [-13.26, -6.36, 35.62], [-7.87, 2.02, 35.48], [-11.92, -4.3, 35.37], [-8.92, -2.67, 34.87], [-9.25, -0.09, 34.4], [-5.62, 2.38, 34.18], [-11.26, -6.38, 33.9], [-12.64, -8.54, 32.98], [-7.07, 0.13, 32.96], [-9.92, -4.3, 32.7], [-6.99, 3.38, 32.16], [-9.87, -1.07, 31.89], [-12.71, -5.51, 31.88], [-14.09, -7.67, 30.97], [-11.3, -3.32, 30.68], [-7.69, -0.85, 30.46], [-8.03, 1.74, 30.01], [-13.42, -9.77, 29.51], [-9.05, -2.96, 29.36], [-12.11, -7.69, 29.24], [-10.63, -5.41, 29.23], [-9.01, 0.22, 28.45], [-6.09, 1.69, 26.77], [-12.9, -5.82, 26.0], [-11.44, -3.53, 25.98], [-14.48, -8.26, 25.86], [-10.11, -1.45, 25.71], [-7.07, 0.17, 25.21], [-7.4, 2.76, 24.76], [-12.23, -7.9, 24.54], [-9.44, -3.55, 24.25], [-10.83, -5.72, 23.34], [-5.23, 2.96, 23.33], [-8.11, -1.48, 23.05], [-13.59, -6.88, 22.57], [-8.0, 1.81, 22.24], [-10.91, -2.7, 22.2], [-12.31, -4.86, 21.34], [-9.49, -0.53, 21.04], [-5.8, 2.01, 20.77], [-14.59, -8.55, 20.53], [-11.66, -7.03, 19.92], [-7.24, -0.13, 19.73], [-10.36, -4.97, 19.55], [-8.86, -2.65, 19.53], [-7.2, 3.05, 18.75], [-10.74, 0.73, 36.42], [-17.54, -6.8, 35.62], [-16.07, -4.49, 35.62], [-2.25, -1.73, 35.48], [-14.73, -2.42, 35.37], [-11.73, -0.79, 34.87], [-12.06, 1.79, 34.4], [-8.43, 4.26, 34.18], [-14.07, -4.5, 33.9], [-15.45, -6.66, 32.98], [-9.88, 2.01, 32.96], [-12.73, -2.43, 32.7], [-1.37, -0.37, 32.16], [-12.68, 0.8, 31.89], [-15.52, -3.64, 31.88], [-16.9, -5.8, 30.97], [-14.11, -1.44, 30.68], [-10.51, 1.03, 30.46], [-2.4, -2.01, 30.01], [-16.24, -7.89, 29.51], [-11.87, -1.08, 29.36], [-14.92, -5.82, 29.24], [-13.44, -3.53, 29.23], [-11.82, 2.09, 28.45], [-8.9, 3.57, 26.77], [-15.71, -3.94, 26.0], [-14.25, -1.65, 25.98], [-17.29, -6.39, 25.86], [-12.92, 0.42, 25.71], [-9.88, 2.04, 25.21], [-1.78, -0.99, 24.76], [-15.04, -6.02, 24.54], [-12.26, -1.67, 24.25], [-13.66, -3.83, 23.34], [-8.06, 4.84, 23.32], [-10.91, 0.39, 23.04], [-16.41, -5.02, 22.52], [-2.4, -1.95, 22.22], [-13.71, -0.82, 22.21], [-15.11, -2.98, 21.3], [-12.32, 1.36, 21.06], [-8.68, 3.93, 20.77], [-17.37, -6.61, 20.58], [-14.44, -5.13, 19.79], [-10.04, 1.74, 19.79], [-13.12, -3.0, 19.55], [-11.66, -0.71, 19.52], [-1.73, -1.02, 18.52], [-5.12, -3.02, 36.42], [-11.91, -10.55, 35.62], [-10.45, -8.24, 35.62], [-5.06, 0.14, 35.48], [-9.11, -6.17, 35.37], [-6.11, -4.54, 34.87], [-6.43, -1.96, 34.4], [-2.81, 0.51, 34.18], [-8.44, -8.25, 33.9], [-18.26, -4.79, 32.98], [-4.26, -1.74, 32.96], [-7.11, -6.18, 32.7], [-4.18, 1.51, 32.16], [-7.05, -2.95, 31.89], [-9.9, -7.39, 31.88], [-11.28, -9.55, 30.97], [-8.49, -5.19, 30.68], [-4.88, -2.72, 30.46], [-5.21, -0.13, 30.01], [-19.05, -6.02, 29.51], [-6.24, -4.83, 29.36], [-17.73, -3.94, 29.24], [-7.82, -7.28, 29.23], [-6.19, -1.66, 28.45], [-3.28, -0.18, 26.77], [-10.08, -7.69, 26.0], [-8.62, -5.4, 25.98], [-11.66, -10.14, 25.86], [-7.29, -3.33, 25.71], [-4.25, -1.71, 25.21], [-4.59, 0.88, 24.76], [-17.85, -4.15, 24.54], [-6.63, -5.42, 24.25], [-8.0, -7.6, 23.34], [-2.42, 1.08, 23.31], [-5.3, -3.35, 23.05], [-10.77, -8.78, 22.56], [-5.19, -0.1, 22.21], [-8.1, -4.57, 22.21], [-9.46, -6.76, 21.33], [-6.72, -2.39, 21.04], [-3.01, 0.12, 20.69], [-11.8, -10.43, 20.4], [-17.27, -3.23, 19.75], [-4.46, -2.03, 19.73], [-7.44, -6.66, 19.62], [-6.01, -4.47, 19.51], [-4.44, 1.08, 18.57]], "relaxed_positions_A": [[-15.47, -4.22, 6.78], [-16.88, -5.63, 8.81], [-15.47, -4.22, 10.83], [-16.86, -5.61, 12.8], [-15.46, -4.21, 14.82], [-16.89, -5.6, 16.77], [-12.66, -7.04, 6.78], [-14.07, -8.44, 8.81], [-12.66, -7.03, 10.83], [-14.05, -8.42, 12.8], [-12.64, -7.02, 14.79], [-14.03, -8.37, 16.81], [-12.66, -4.22, 6.78], [-14.07, -5.63, 8.81], [-12.66, -4.22, 10.83], [-14.05, -5.61, 12.8], [-12.67, -4.23, 14.81], [-14.08, -5.64, 16.91], [-12.66, -1.41, 6.78], [-14.07, -2.81, 8.81], [-12.66, -1.41, 10.83], [-14.06, -2.8, 12.82], [-12.66, -1.41, 14.83], [-14.07, -2.79, 16.84], [-9.85, -7.04, 6.78], [-11.25, -8.44, 8.81], [-9.84, -7.03, 10.83], [-11.24, -8.42, 12.8], [-9.84, -7.03, 14.83], [-11.27, -8.44, 16.84], [-9.85, -4.22, 6.78], [-11.25, -5.63, 8.81], [-9.84, -4.22, 10.83], [-11.24, -5.62, 12.83], [-9.83, -4.23, 14.82], [-11.27, -5.63, 16.84], [-9.85, -1.41, 6.78], [-11.25, -2.81, 8.81], [-9.84, -1.41, 10.83], [-11.26, -2.83, 12.82], [-9.85, -1.42, 14.84], [-11.25, -2.86, 16.74], [-9.85, 1.4, 6.78], [-11.25, -0.0, 8.81], [-9.84, 1.41, 10.83], [-11.27, -0.03, 12.82], [-9.9, 1.35, 14.78], [-11.26, -0.03, 17.03], [-15.47, -1.41, 6.78], [-8.44, -8.44, 8.81], [-7.03, -7.03, 10.83], [-16.86, -2.81, 12.82], [-15.48, -1.42, 14.82], [-16.9, -2.84, 16.95], [-7.03, -4.22, 6.78], [-8.44, -5.63, 8.81], [-7.03, -4.22, 10.83], [-8.44, -5.64, 12.81], [-7.04, -4.21, 14.83], [-8.44, -5.63, 16.8], [-7.03, -1.41, 6.78], [-8.44, -2.81, 8.81], [-7.03, -1.41, 10.83], [-8.46, -2.82, 12.83], [-7.08, -1.45, 14.8], [-8.43, -2.8, 16.98], [-7.03, 1.4, 6.78], [-8.44, -0.0, 8.81], [-7.03, 1.41, 10.83], [-8.45, -0.01, 12.81], [-7.04, 1.38, 14.77], [-8.46, 0.01, 16.82], [-7.03, 4.22, 6.78], [-8.44, 2.81, 8.81], [-7.03, 4.22, 10.83], [-8.45, 2.8, 12.83], [-7.04, 4.25, 14.78], [-8.48, 2.74, 16.6], [-12.66, 1.4, 6.78], [-5.63, -5.63, 8.81], [-4.22, -4.22, 10.83], [-5.64, -5.63, 12.83], [-12.68, 1.37, 14.84], [-5.63, -5.64, 16.83], [-4.22, -1.41, 6.78], [-5.63, -2.81, 8.81], [-4.22, -1.41, 10.83], [-5.64, -2.84, 12.82], [-4.25, -1.46, 14.78], [-5.61, -2.83, 16.9], [-4.22, 1.4, 6.78], [-5.63, -0.0, 8.81], [-4.22, 1.41, 10.83], [-5.64, -0.02, 12.81], [-4.24, 1.44, 14.73], [-5.71, -0.1, 16.7], [-15.47, -7.04, 6.78], [-5.63, 2.81, 8.81], [-15.47, -7.03, 10.83], [-5.64, 2.83, 12.82], [-15.43, -6.99, 14.76], [-5.57, 2.88, 16.67], [-9.85, 4.22, 6.78], [-2.82, -2.81, 8.81], [-1.41, -1.41, 10.83], [-11.27, 2.8, 12.81], [-1.43, -1.4, 14.76], [-11.26, 2.77, 16.83], [-12.66, -9.85, 6.78], [-2.82, -0.0, 8.81], [-12.66, -9.84, 10.83], [-2.82, 0.0, 12.82], [-12.62, -9.82, 14.78], [-2.87, 0.07, 16.57], [-18.28, -4.22, 6.78], [-0.0, -0.0, 8.81], [-9.84, -9.84, 10.83], [-11.25, -11.24, 12.81], [-9.82, -9.81, 14.78], [-11.23, -11.19, 16.82], [-7.9, -1.11, 36.52], [-14.69, -8.64, 35.73], [-13.23, -6.33, 35.72], [-7.85, 2.05, 35.59], [-11.89, -4.27, 35.47], [-8.89, -2.63, 34.97], [-9.22, -0.05, 34.5], [-5.59, 2.41, 34.28], [-11.23, -6.35, 34.01], [-12.61, -8.5, 33.09], [-7.04, 0.17, 33.06], [-9.89, -4.27, 32.8], [-6.97, 3.41, 32.27], [-9.84, -1.04, 32.0], [-12.68, -5.48, 31.98], [-14.06, -7.64, 31.07], [-11.27, -3.29, 30.79], [-7.67, -0.82, 30.56], [-8.0, 1.77, 30.12], [-13.39, -9.74, 29.61], [-9.03, -2.92, 29.46], [-12.08, -7.66, 29.34], [-10.6, -5.37, 29.33], [-8.98, 0.25, 28.55], [-6.06, 1.72, 26.87], [-12.87, -5.79, 26.1], [-11.41, -3.5, 26.09], [-14.45, -8.23, 25.96], [-10.08, -1.42, 25.81], [-7.04, 0.2, 25.31], [-7.37, 2.79, 24.86], [-12.2, -7.87, 24.64], [-9.42, -3.52, 24.35], [-10.81, -5.69, 23.45], [-5.21, 2.97, 23.41], [-8.07, -1.44, 23.15], [-13.59, -6.88, 22.66], [-7.98, 1.81, 22.31], [-10.88, -2.67, 22.31], [-12.29, -4.85, 21.45], [-9.46, -0.5, 21.15], [-5.79, 1.96, 20.84], [-14.58, -8.58, 20.5], [-11.66, -6.99, 20.02], [-7.22, -0.13, 19.82], [-10.33, -4.96, 19.68], [-8.83, -2.62, 19.64], [-7.15, 3.06, 18.78], [-10.71, 0.76, 36.52], [-17.51, -6.76, 35.73], [-16.05, -4.46, 35.72], [-2.22, -1.7, 35.59], [-14.7, -2.39, 35.47], [-11.71, -0.76, 34.97], [-12.03, 1.82, 34.5], [-8.4, 4.29, 34.28], [-14.04, -4.47, 34.01], [-15.42, -6.63, 33.09], [-9.85, 2.04, 33.06], [-12.7, -2.4, 32.8], [-1.34, -0.34, 32.27], [-12.65, 0.84, 32.0], [-15.49, -3.61, 31.98], [-16.87, -5.76, 31.07], [-14.09, -1.41, 30.79], [-10.48, 1.06, 30.56], [-2.37, -1.98, 30.12], [-16.21, -7.86, 29.61], [-11.84, -1.05, 29.46], [-14.89, -5.79, 29.34], [-13.41, -3.5, 29.33], [-11.79, 2.12, 28.55], [-8.87, 3.6, 26.87], [-15.68, -3.91, 26.1], [-14.22, -1.62, 26.09], [-17.26, -6.36, 25.96], [-12.89, 0.45, 25.81], [-9.85, 2.07, 25.31], [-1.75, -0.96, 24.86], [-15.01, -5.99, 24.64], [-12.23, -1.64, 24.35], [-13.63, -3.81, 23.45], [-8.03, 4.86, 23.4], [-10.88, 0.42, 23.14], [-16.4, -5.01, 22.63], [-2.39, -1.95, 22.3], [-13.69, -0.8, 22.32], [-15.1, -2.97, 21.43], [-12.29, 1.38, 21.16], [-8.69, 3.91, 20.83], [-17.38, -6.68, 20.61], [-14.44, -5.1, 19.94], [-10.02, 1.73, 19.87], [-13.12, -3.02, 19.67], [-11.63, -0.7, 19.61], [-1.77, -1.1, 18.51], [-5.09, -2.99, 36.52], [-11.88, -10.51, 35.73], [-10.42, -8.21, 35.72], [-5.03, 0.18, 35.59], [-9.08, -6.14, 35.47], [-6.08, -4.51, 34.97], [-6.4, -1.93, 34.5], [-2.78, 0.54, 34.28], [-8.41, -8.22, 34.01], [-18.23, -4.75, 33.09], [-4.23, -1.71, 33.06], [-7.08, -6.15, 32.8], [-4.15, 1.54, 32.27], [-7.03, -2.91, 32.0], [-9.87, -7.36, 31.98], [-11.25, -9.51, 31.07], [-8.46, -5.16, 30.79], [-4.85, -2.69, 30.56], [-5.18, -0.1, 30.12], [-19.02, -5.99, 29.61], [-6.21, -4.8, 29.46], [-17.7, -3.91, 29.34], [-7.79, -7.25, 29.33], [-6.17, -1.63, 28.55], [-3.25, -0.15, 26.87], [-10.06, -7.66, 26.1], [-8.59, -5.37, 26.09], [-11.63, -10.11, 25.96], [-7.27, -3.3, 25.81], [-4.22, -1.68, 25.31], [-4.56, 0.91, 24.86], [-17.82, -4.12, 24.64], [-6.6, -5.39, 24.35], [-7.99, -7.57, 23.45], [-2.4, 1.09, 23.38], [-5.27, -3.33, 23.15], [-10.77, -8.77, 22.66], [-5.16, -0.1, 22.29], [-8.07, -4.54, 22.33], [-9.46, -6.74, 21.45], [-6.68, -2.37, 21.15], [-3.0, 0.08, 20.71], [-11.79, -10.47, 20.34], [-17.26, -3.2, 19.91], [-4.45, -2.04, 19.81], [-7.45, -6.71, 19.74], [-6.0, -4.47, 19.66], [-4.41, 1.05, 18.57]], "largest_force_eV_per_A": 0.05}, "run_times": ["structure search with the learned potential PET-MAD and D3 (264 atoms): 456 s on 16 vCPUs (AMD EPYC).", "r²SCAN+rVV10 relaxation of a slab in our DFT code, 3 runs (120 to 264 atoms): 98 to 986 s each on 16 vCPUs (AMD EPYC, Intel Xeon).", "r²SCAN+rVV10 single point of a slab in our DFT code, 3 runs (120 to 264 atoms): 103 to 952 s each on 16 vCPUs (Intel Xeon)."]}